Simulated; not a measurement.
{"formula": "Mg6In5Sb", "space_group": "P2/m", "property": "Bader charges", "method": {"name": "r²SCAN, with Bader's analysis of the density", "program": "our DFT code", "known_error": "In our tests on over 100 crystals, our DFT code's and VASP's mean charges of an element differed by 0.01 e in the median, and by about 0.3 e at most, in perchlorates, where our DFT code's match a calculation with all the electrons."}, "notes": ["Sites are numbered by element in the order of the structure's list, and are given only where an element's atoms differ by 0.05 e or more.", "A Bader charge is not an oxidation state: in a salt it's usually smaller, and in an alloy it also counts how the atoms share the space.", "Our own script averages the atoms' charges, and gives any maximum of the density on a bond between two like atoms of a non-metal or metalloid to those atoms.", "Electrons between the atoms, as in an electride, count as an atom's unless the density has a maximum there.", "The values leave out spin–orbit coupling."], "structure": {"cell": {"a": 5.422, "b": 6.528, "c": 7.807, "beta": 93.47}, "sites": [["Mg", "2i", 0, 0.2493, 0], ["Mg", "4o", 0.3366, 0.2493, 0.6653], ["In", "1d", 0.5, 0, 0], ["In", "2m", 0.1649, 0, 0.3319], ["In", "2n", 0.1592, 0.5, 0.3368], ["Sb", "1e", 0.5, 0.5, 0]], "relaxed_in": "r²SCAN", "starting_structure": "a calculated one from the Alexandria database"}, "values": {"mean_charges_e": {"Mg": 1.43, "In": -1.37, "Sb": -1.76}, "charges_of_unlike_sites_e": {"In1": -1.24, "In2": -1.44, "In3": -1.36}, "mean_basin_volumes_Å3": {"Mg": 8.2, "In": 37.0, "Sb": 41.4}}, "ground_state": {"method": "r²SCAN", "program": "our DFT code", "energy_above_hull_meV_per_atom": 77, "magnetic_order": "none"}, "run_times": {"this_property": ["Our DFT code, r²SCAN single point with Bader charges (12 atoms, 324 k-points): 20 s on 16 vCPUs (Intel Xeon)."]}}